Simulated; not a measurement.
{"formula": "Li8TaO6", "space_group": "P-1", "property": "magnetic ordering temperature, exchange couplings and magnons", "method": {"name": "r²SCAN fit to collinear orders' energies, with a classical Monte Carlo", "program": "The DFT code and UppASD 6.0.2", "known_error": "On insulators in our tests, it came within a quarter of the measured ordering temperature for 8 of 17, and was mostly too high."}, "notes": ["The couplings are from the energies of collinear orders, with the relaxed crystal held. 17 runs were made, in cells of up to 60 atoms. The k-meshes have 36 to 80 points.", "The magnons are from linear spin-wave theory without anisotropy.", "The Curie–Weiss temperature is much rougher than an ordering temperature, and can have the wrong sign where couplings compete.", "A coupling's neighbours are the number of such pairs that an atom of its first site has, on average.", "With the same couplings, quantum spins S would have mean-field and Curie–Weiss temperatures (S + 1)/S times as large as these classical ones.", "The values leave out spin–orbit coupling.", "The remaining notes are on the crystal's structure and ground state.", "The magnetic orders were compared without spin–orbit coupling, which is strong on Ta, and can change which is lowest.", "r²SCAN can choose the wrong magnetic order, or give one to a crystal that really has none."], "caution": "The crystal's structure or ground state is in some doubt; see the notes after the results.", "structure": {"cell": {"a": 5.33, "b": 5.446, "c": 5.932, "alpha": 91.01, "beta": 116.07, "gamma": 118.96}, "sites": [["Li", "2i", 0.1293, 0.2355, 0.636], ["Li", "2i", 0.2625, 0.4973, 0.3674], ["Li", "2i", 0.3009, 0.6301, 0.9745], ["Li", "2i", 0.4126, 0.8986, 0.6481], ["Ta", "1a", 0, 0, 0], ["O", "2i", 0.1291, 0.9052, 0.7542], ["O", "2i", 0.1541, 0.7629, 0.2442], ["O", "2i", 0.4783, 0.3917, 0.2388]], "relaxed_in": "r²SCAN", "starting_structure": "a calculated one from the Open Quantum Materials Database"}, "values": {"neel_temperature_K": 24, "mean_field_temperature_K": 36, "curie_weiss_temperature_K": -26, "model_keeps_the_order": true, "magnon_bandwidth_meV": 21, "fastest_magnon_speed_km_per_s": 12, "slowest_magnon_speed_km_per_s": 3.9, "mean_spins_with_what_they_induce_μB": {"Ta": 1.0}, "chief_couplings": [{"pair": "Ta–Ta", "distance_Å": 5.33, "neighbours": 2, "spins": "parallel", "J_meV": 0.12}, {"pair": "Ta–Ta", "distance_Å": 5.45, "neighbours": 2, "spins": "opposed", "J_meV": -1.89}, {"pair": "Ta–Ta", "distance_Å": 5.47, "neighbours": 2, "spins": "opposed", "J_meV": -2.16}, {"pair": "Ta–Ta", "distance_Å": 5.98, "neighbours": 2, "spins": "parallel", "J_meV": 0.55}, {"pair": "Ta–Ta", "distance_Å": 6.02, "neighbours": 2, "spins": "opposed", "J_meV": 0.11}, {"pair": "Ta–Ta", "distance_Å": 7.98, "neighbours": 2, "spins": "opposed", "J_meV": -0.04}]}, "ground_state": {"method": "r²SCAN", "program": "dft", "energy_above_hull_meV_per_atom": 91, "magnetic_order": "antiferromagnetic"}, "notes_on_the_results": {"notes": ["They are fitted to E = −Σ J e·e over pairs of unit vectors, so a positive J favours parallel spins. There are 7 couplings, out to 8.0 Å, which take in those of longer bonds. Of the couplings, 1 is too small to tell from none, and taken as none. The fit misses the energies by 0.03 meV per spin, where those energies span 9.2 meV per spin.", "All of one atom's couplings add up to: Ta +9.29 meV. In such a sum each counts as positive where it favours this order. In the model, parallel spins lie 8.0 meV per spin above this order, with the structure held.", "In the model this order is stable against every small turn, so no spiral, canting or other order lies lower.", "The remaining notes are on the crystal's structure and ground state.", "The crystal's relaxation began in space group R-3 with 15 atoms in the primitive cell, and didn't keep that symmetry.", "Without a U, the gap in r²SCAN of a compound with moments on an open d shell can be several times too narrow."]}, "run_times": {"this_property": ["r²SCAN single point, 17 runs (spin-polarised): from 10 s (30 atoms, 80 k-points) to 33 s (60 atoms, 48 k-points) on 16 vCPUs, summing to 5.7 min.", "UppASD, classical Heisenberg Monte Carlo temperature scan with the model's ground state and spin waves (2 spins and 12 couplings per cell, supercells of some thousands of spins): 20 s on 16 vCPUs (AMD EPYC).", "Together these used 97 vCPU-minutes."]}}